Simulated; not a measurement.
{"formula": "Hf2Ti3Ga4", "space_group": "P2_1/c", "property": "orbital make-up of the electronic states", "method": {"name": "r²SCAN, with Löwdin's projections of the states", "program": "our DFT code", "known_error": "In our tests on 61 crystals, our DFT code and VASP agreed within 0.05 eV on a centre and 1 point on a share nine times in ten, but another choice of orbitals often changes a share by 10 to 60% of itself, and typically moves a centre by 0.1 eV, or by 0.3 for an early metal's d and 0.7 for a metal's p."}, "notes": ["Our DFT code projects the states on free atoms' orbitals, made orthogonal by Löwdin's method, and our own script averages over energy, so counts and shares are approximate.", "A shell's centre is the mean energy of the middle 80% of its filled states, over all its element's atoms, and its marks are the means around their 10% and 90% points. Its count includes its share of the bonds, so a formally empty shell has one too.", "Energies are from the Fermi level, and states are counted down to −17 eV. A shell may have gaps between its marks, so its centre is a mean and needn't be a level. Weight in a distant band can pull a mark far out, and the centre too.", "Densities of states are of both spins, and are converged to about 5%, except beside narrow peaks and in dips. Those at the Fermi level are averaged over about 0.1 eV, so beside a steep edge they take in its tail.", "The rest of the states lies in shells that aren't named, such as most elements' outer s, or in no orbital, as between the atoms. Most metals' empty p shells aren't projected on, so their neighbours' counts and shares take in part of that weight.", "These states are calculated without spin–orbit coupling, which would split Hf 5d.", "The remaining notes are on the crystal's structure and ground state.", "r²SCAN can give a metal moments that are too large, or that the real one lacks, and can choose the wrong order."], "values": {"filled_shells": {"Hf 5d": {"electrons_per_atom": 3.0, "centre_eV": -1.83, "lower_mark_eV": -5.7, "upper_mark_eV": -0.3}, "Ti 3d": {"electrons_per_atom": 2.8, "centre_eV": -1.32, "lower_mark_eV": -4.2, "upper_mark_eV": -0.3}, "Ga 4s": {"electrons_per_atom": 1.1, "centre_eV": -6.7, "lower_mark_eV": -8.7, "upper_mark_eV": -3.5}, "Ga 4p": {"electrons_per_atom": 2.5, "centre_eV": -2.41, "lower_mark_eV": -6.0, "upper_mark_eV": -0.8}}, "states_at_the_fermi_level_per_eV_per_atom": 0.56, "mean_states_per_eV_per_atom_in_ranges_from_the_fermi_level": {"−1.5 to 0 eV": 0.93, "−0.3 to 0 eV": 0.66, "0 to 0.3 eV": 0.56, "0 to 1.5 eV": 0.54}, "shares_at_the_fermi_level_percent": {"Ti 3d": 56, "Hf 5d": 28, "Ga 4p": 12, "Ga 4s": 1, "the rest": 3}, "states_at_the_fermi_level_per_eV_per_atom_of_its_element": {"Hf 5d": 0.71, "Ti 3d": 0.93, "Ga 4s": 0.009, "Ga 4p": 0.14}}, "structure": {"cell": {"a": 6.991, "b": 6.98, "c": 6.774, "beta": 109.82}, "sites": [["Hf", "4e", 0.3106, 0.1667, 0.4335], ["Ti", "2a", 0, 0, 0], ["Ti", "4e", 0.2488, 0.6843, 0.2555], ["Ga", "4e", 0.0147, 0.1277, 0.6336], ["Ga", "4e", 0.4242, 0.5355, 0.645]], "relaxed_in": "r²SCAN", "starting_structure": "a calculated one from the Alexandria database"}, "ground_state": {"method": "r²SCAN", "program": "our DFT code", "energy_above_hull_meV_per_atom": 0, "magnetic_order": "antiferromagnetic"}, "notes_on_the_results": {"notes": ["Within 1.5 eV of the Fermi level the density of states, per eV and atom and averaged over about 0.1 eV, is highest (1.16) at −1.05 eV. It stays above half of that from −2.03 to −0.03 eV, which reaches beyond those 1.5 eV. Within 1.5 eV of the Fermi level it is lowest (0.30) at +1.15 eV."]}, "run_times": {"this_property": ["Our DFT code, r²SCAN single point with density of states (36 atoms, 90 k-points, 500-point k-mesh for the density of states, spin-polarised): 5.8 min on 16 vCPUs (AMD EPYC)."]}}